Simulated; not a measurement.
{"pair": "Sc–Ir", "atomic_numbers": [21, 77], "series": ["Short-range repulsion between Sc and another atom", "Short-range repulsion between Ir and another atom"], "about": "The energy of two neutral atoms as they're pushed together, over that of the separate atoms in the same method. It sets how an ion scatters and slows in plasma etching, sputtering and implantation. Each value is that of the lowest electronic state found with the nuclei at rest. A real collision can be too fast to stay in that state, and can eject electrons, and in a solid the neighbours change the last few eV.", "method": "All-electron calculations in PySCF, spin-unrestricted, with scalar relativity (spin-free X2C), Gaussian nuclei, density fitting and no spin–orbit coupling. The basis is Dyall's uncontracted all-electron triple-zeta one, to which we added even-tempered diffuse functions, and d and f functions in its gaps. It has no counterpoise correction. Of the functionals, r²SCAN is the main one, and only ωB97M-V has a term for dispersion.", "search": "At each distance r²SCAN searched the spins and the numbers of filled σ, π, δ and φ orbitals, in the like double-zeta basis, with real orbitals and the symmetry C2v. It moved one electron at a time, tried the neighbouring distances' configurations and orbitals, and tried opposite spins on the two atoms. The other methods ranked up to twelve of its configurations within 2 eV of its lowest, in that basis. Its own lowest few and each of theirs were then run in the triple-zeta basis, where each method gives its lowest. They all start from r²SCAN's orbitals, so they can miss a state that it puts higher or lacks, as where Hartree–Fock would part the two spins further, or slide into another of the same symmetry. No solution's stability was tested, so one may be a saddle point, and too high. For each free atom, up to eight within 2 eV were run in every method. A d-block atom was also run from every high-spin filling of its s and d orbitals, and of their hybrids. Under about 100 eV, Hartree–Fock then made a like search of its own for the pair, and gives the lower of its two results. MP2 and CCSD(T) weren't run on that search's states.", "correlated_methods": "CCSD(T) is unrestricted MP2 in the triple-zeta basis, plus the difference between CCSD(T) and MP2 in the double-zeta one, without its highest empty orbitals. For the pair it's the lowest over the configurations that are lowest in r²SCAN, ωB97M-V or MP2. A run with an amplitude over 0.6 has broken down, and isn't counted, for the pair or for an atom. CCSD(T) also needs the same Hartree–Fock determinant in both bases. So under 100 eV it isn't given where a jump in the difference between their MP2 correlation energies suggests otherwise, as at about 0.2% of points. MP2 and CCSD(T) correlate the outer 18 of the 98 electrons, and are given only at distances where a gap still lies between those and the rest. In MP2 tests of four heavy pairs that freeze shallow shells, that raised the repulsion by up to 4% at 20 to 110 eV, and by up to 16% at a few eV.", "formulas": "ZBL, Kr–C and Molière aren't calculations of this pair. They're the general screened Coulomb formulas that simulators of sputtering and implantation use, with the last two on Firsov's screening length, as in SDTrimSP's manual (Mutzke et al., report IPP 2019-02).", "numerical_checks": "A sample of 89 pairs was searched again, about twice as widely. Atoms with open d shells are the hardest to search, and there is one such atom in 39 of those pairs, and two in 14. Of the sample's 1845 distances, the second search was over 0.05 eV lower at 5 (at worst by 0.08 eV, for Mg–La at 2.2 Å, or 4% of its energy of 2.11 eV), and the first at 4 (at worst by 0.12 eV, for Br–Zr at 2 Å, or 7.1% of its energy of -1.67 eV). At 24 test geometries of 12 pairs, a much finer grid, exact integrals on the same density, and dropping fewer nearly dependent functions each moved r²SCAN's repulsion by at most 0.004 eV, and at most 0.7%.", "lab_check": "This sort of pair hasn't been checked against measurements, which we have only for pairs of noble gases. Pairs of noble gases missed our check against 26 curves of 14 pairs, which were fitted to the scattering of fast beams between 1954 and 1974, and mostly come from one review (Leonas, Sov. Phys. Usp. 15, 266 (1973)). At the middles of those curves, from 0.4 to 78 eV, r²SCAN's closest approach is off by a mean 5.4% (the mark was 5%, the signed mean is +3.7% and the worst 13%), CCSD(T)'s by 5.4% and the ZBL formula's by 9.7%. In its changes between pairs, of a mean 0.61 Å, r²SCAN is off by 21% (the mark was a third), with the right sign in 219 of the 222 over 0.1 Å.", "doubts": ["All the methods lack spin–orbit coupling, which is strong in Ir. In rough tests of six pairs with W, Pt, Pb or Bi (smeared r²SCAN without spin, in the double-zeta basis), it raised the repulsion by 8 to 48% at 2 to 5 eV, and moved it by up to 5% near 35 eV, and by at most 0.6% over 200 eV. So the last few eV are probably too low, and the free atom's spin needn't be the real one's.", "Some of these results are doubtful; see the notes after them."], "free_atoms_in_r²SCAN": {"Sc": {"spin": 1, "highest_filled_level_eV": -3.69}, "Ir": {"spin": 3, "highest_filled_level_eV": -5.71}}, "energies_eV": [{"distance_Å": 0.3, "r²SCAN": 9128.8, "LDA": 9109.6, "PBE0": 9124.7, "ωB97M-V": 9129.4, "Hartree–Fock": 9135.4, "ZBL": 9886.9, "Kr–C": 9169.5, "Molière": 9775.9}, {"distance_Å": 0.35, "r²SCAN": 6112.7, "LDA": 6095.5, "PBE0": 6109.3, "ωB97M-V": 6113.1, "Hartree–Fock": 6120.3, "ZBL": 6623.2, "Kr–C": 6118.0, "Molière": 6828.6}, {"distance_Å": 0.4, "r²SCAN": 4193.4, "LDA": 4179.1, "PBE0": 4191.0, "ωB97M-V": 4194.0, "Hartree–Fock": 4200.8, "ZBL": 4592.2, "Kr–C": 4215.6, "Molière": 4917.7}, {"distance_Å": 0.45, "r²SCAN": 2943.4, "LDA": 2931.5, "PBE0": 2942.1, "ωB97M-V": 2944.5, "Hartree–Fock": 2951.2, "ZBL": 3272.9, "Kr–C": 2981.5, "Molière": 3619.3}, {"distance_Å": 0.5, "r²SCAN": 2120.3, "LDA": 2110.2, "PBE0": 2119.3, "ωB97M-V": 2121.5, "Hartree–Fock": 2126.7, "ZBL": 2385.4, "Kr–C": 2154.6, "Molière": 2706.5}, {"distance_Å": 0.6, "r²SCAN": 1170.7, "LDA": 1162.8, "PBE0": 1170.4, "ωB97M-V": 1172.3, "Hartree–Fock": 1177.7, "ZBL": 1335.2, "Kr–C": 1185.1, "Molière": 1565.5}, {"distance_Å": 0.7, "r²SCAN": 667.7, "LDA": 660.8, "PBE0": 667.3, "ωB97M-V": 668.6, "Hartree–Fock": 675.1, "MP2": 669.3, "CCSD(T)": 671.3, "ZBL": 787.7, "Kr–C": 687.2, "Molière": 934.3}, {"distance_Å": 0.8, "r²SCAN": 383.1, "LDA": 377.6, "PBE0": 382.9, "ωB97M-V": 384.0, "Hartree–Fock": 389.7, "MP2": 384.0, "CCSD(T)": 386.0, "ZBL": 483.2, "Kr–C": 414.3, "Molière": 569.8}, {"distance_Å": 0.9, "r²SCAN": 224.1, "LDA": 219.6, "PBE0": 224.1, "ωB97M-V": 225.0, "Hartree–Fock": 230.4, "MP2": 224.5, "CCSD(T)": 226.5, "ZBL": 305.6, "Kr–C": 256.9, "Molière": 353.1}, {"distance_Å": 1.0, "r²SCAN": 133.1, "LDA": 129.3, "PBE0": 133.3, "ωB97M-V": 134.2, "Hartree–Fock": 139.5, "MP2": 133.1, "CCSD(T)": 135.3, "ZBL": 198.2, "Kr–C": 162.7, "Molière": 221.6}, {"distance_Å": 1.1, "r²SCAN": 78.97, "LDA": 75.51, "PBE0": 79.22, "ωB97M-V": 80.08, "Hartree–Fock": 85.51, "MP2": 78.63, "CCSD(T)": 80.96, "ZBL": 131.4, "Kr–C": 104.7, "Molière": 140.5}, {"distance_Å": 1.2, "r²SCAN": 45.61, "LDA": 42.38, "PBE0": 45.92, "ωB97M-V": 46.8, "Hartree–Fock": 52.31, "MP2": 44.95, "CCSD(T)": 47.41, "ZBL": 88.88, "Kr–C": 68.24, "Molière": 89.79}, {"distance_Å": 1.3, "r²SCAN": 24.77, "LDA": 21.73, "PBE0": 25.18, "ωB97M-V": 26.06, "Hartree–Fock": 31.56, "MP2": 23.81, "CCSD(T)": 26.41, "ZBL": 61.18, "Kr–C": 44.88, "Molière": 57.8}, {"distance_Å": 1.4, "r²SCAN": 11.85, "LDA": 8.966, "PBE0": 12.35, "ωB97M-V": 13.25, "Hartree–Fock": 18.58, "MP2": 10.6, "CCSD(T)": 13.33, "ZBL": 42.8, "Kr–C": 29.75, "Molière": 37.43}, {"distance_Å": 1.5, "r²SCAN": 3.968, "LDA": 1.224, "PBE0": 4.557, "ωB97M-V": 5.485, "Hartree–Fock": 10.71, "MP2": 2.473, "CCSD(T)": 5.311, "ZBL": 30.39, "Kr–C": 19.84, "Molière": 24.36}, {"distance_Å": 1.6, "r²SCAN": -0.724, "LDA": -3.347, "PBE0": -0.057, "ωB97M-V": 0.895, "Hartree–Fock": 6.109, "MP2": -2.387, "CCSD(T)": 0.5, "ZBL": 21.87, "Kr–C": 13.3, "Molière": 15.92}, {"distance_Å": 1.8, "r²SCAN": -4.868, "LDA": -7.309, "PBE0": -4.114, "ωB97M-V": -3.135, "Hartree–Fock": 2.153, "MP2": -6.493, "CCSD(T)": -3.875, "ZBL": 11.74, "Kr–C": 6.052, "Molière": 6.883}], "closest_approach": {"about": "The turning point of a head-on collision with that energy in the centre-of-mass frame, by interpolating each method's energies.", "values": [{"energy_eV": 1, "distance_Å": {"r²SCAN": 1.556, "LDA": 1.504, "PBE0": 1.571, "ωB97M-V": 1.597, "MP2": 1.525, "CCSD(T)": 1.586, "ZBL": 2.715, "Kr–C": 2.269, "Molière": 2.271}, "formulas'_errors_in_%_of_r²SCAN's_distance": {"ZBL": 74.5, "Kr–C": 45.8, "Molière": 45.9}, "of_the_methods_but_Hartree–Fock": {"spread_in_%_of_r²SCAN's_distance": 6.0, "against_ZBL": "all stop the atoms closer together"}}, {"energy_eV": 3, "distance_Å": {"r²SCAN": 1.517, "LDA": 1.472, "PBE0": 1.528, "ωB97M-V": 1.547, "Hartree–Fock": 1.734, "MP2": 1.492, "CCSD(T)": 1.541, "ZBL": 2.285, "Kr–C": 1.981, "Molière": 2.001}, "formulas'_errors_in_%_of_r²SCAN's_distance": {"ZBL": 50.7, "Kr–C": 30.6, "Molière": 31.9}, "of_the_methods_but_Hartree–Fock": {"spread_in_%_of_r²SCAN's_distance": 4.9, "against_ZBL": "all stop the atoms closer together"}}, {"energy_eV": 10, "distance_Å": {"r²SCAN": 1.419, "LDA": 1.39, "PBE0": 1.425, "ωB97M-V": 1.436, "Hartree–Fock": 1.512, "MP2": 1.406, "CCSD(T)": 1.436, "ZBL": 1.854, "Kr–C": 1.672, "Molière": 1.711}, "formulas'_errors_in_%_of_r²SCAN's_distance": {"ZBL": 30.6, "Kr–C": 17.8, "Molière": 20.5}, "of_the_methods_but_Hartree–Fock": {"spread_in_%_of_r²SCAN's_distance": 3.3, "against_ZBL": "all stop the atoms closer together"}}, {"energy_eV": 30, "distance_Å": {"r²SCAN": 1.27, "LDA": 1.254, "PBE0": 1.272, "ωB97M-V": 1.277, "Hartree–Fock": 1.31, "MP2": 1.266, "CCSD(T)": 1.279, "ZBL": 1.504, "Kr–C": 1.398, "Molière": 1.451}, "formulas'_errors_in_%_of_r²SCAN's_distance": {"ZBL": 18.4, "Kr–C": 10.1, "Molière": 14.3}, "of_the_methods_but_Hartree–Fock": {"spread_in_%_of_r²SCAN's_distance": 2.0, "against_ZBL": "all stop the atoms closer together"}}, {"energy_eV": 100, "distance_Å": {"r²SCAN": 1.055, "LDA": 1.048, "PBE0": 1.056, "ωB97M-V": 1.057, "Hartree–Fock": 1.068, "MP2": 1.055, "CCSD(T)": 1.059, "ZBL": 1.169, "Kr–C": 1.111, "Molière": 1.176}, "formulas'_errors_in_%_of_r²SCAN's_distance": {"ZBL": 10.8, "Kr–C": 5.3, "Molière": 11.4}, "of_the_methods_but_Hartree–Fock": {"spread_in_%_of_r²SCAN's_distance": 1.0, "against_ZBL": "all stop the atoms closer together"}}, {"energy_eV": 300, "distance_Å": {"r²SCAN": 0.845, "LDA": 0.842, "PBE0": 0.845, "ωB97M-V": 0.846, "Hartree–Fock": 0.849, "MP2": 0.846, "CCSD(T)": 0.847, "ZBL": 0.904, "Kr–C": 0.867, "Molière": 0.935}, "formulas'_errors_in_%_of_r²SCAN's_distance": {"ZBL": 7.0, "Kr–C": 2.6, "Molière": 10.6}, "of_the_methods_but_Hartree–Fock": {"spread_in_%_of_r²SCAN's_distance": 0.6, "against_ZBL": "all stop the atoms closer together"}}, {"energy_eV": 1000, "distance_Å": {"r²SCAN": 0.628, "LDA": 0.626, "PBE0": 0.628, "ωB97M-V": 0.628, "Hartree–Fock": 0.629, "ZBL": 0.654, "Kr–C": 0.63, "Molière": 0.687}, "formulas'_errors_in_%_of_r²SCAN's_distance": {"ZBL": 4.1, "Kr–C": 0.4, "Molière": 9.4}, "of_the_methods_but_Hartree–Fock": {"spread_in_%_of_r²SCAN's_distance": 0.3, "against_ZBL": "all stop the atoms closer together"}}, {"energy_eV": 3000, "distance_Å": {"r²SCAN": 0.4472, "LDA": 0.4466, "PBE0": 0.4471, "ωB97M-V": 0.4473, "Hartree–Fock": 0.4476, "ZBL": 0.4634, "Kr–C": 0.4491, "Molière": 0.482}, "formulas'_errors_in_%_of_r²SCAN's_distance": {"ZBL": 3.6, "Kr–C": 0.4, "Molière": 7.8}, "of_the_methods_but_Hartree–Fock": {"spread_in_%_of_r²SCAN's_distance": 0.1, "against_ZBL": "all stop the atoms closer together"}}]}, "momentum_transfer_cross_section": {"about": "The classical scattering integral of 1 − cos θ over the impact area, at that energy in the centre-of-mass frame, by our own quadrature. A calculated curve counts only where it's positive, so the pair's attraction is left out. The nuclear stopping is the energy that the moving atom loses to one at rest, integrated over the impact area, and so is that area times half its loss in a head-on collision. It's for the elements' mean masses, and leaves out electronic stopping.", "values": [{"energy_eV": 100, "area_Å²": {"r²SCAN": 3.99, "LDA": 3.93, "PBE0": 3.99, "ωB97M-V": 4.01, "MP2": 3.99, "CCSD(T)": 4.02, "ZBL": 4.99, "Kr–C": 4.46, "Molière": 4.93}, "formulas'_errors_in_%_of_r²SCAN's_area": {"ZBL": 25.2, "Kr–C": 11.8, "Molière": 23.6}, "nuclear_stopping": {"Sc on Ir": {"energy_in_the_laboratory_eV": 123, "eV_Å²": {"r²SCAN": 151.0, "ZBL": 189.0}}, "Ir on Sc": {"energy_in_the_laboratory_eV": 528, "eV_Å²": {"r²SCAN": 647.0, "ZBL": 809.0}}}}, {"energy_eV": 300, "area_Å²": {"r²SCAN": 2.64, "LDA": 2.62, "PBE0": 2.64, "ωB97M-V": 2.64, "MP2": 2.64, "CCSD(T)": 2.65, "ZBL": 3.06, "Kr–C": 2.8, "Molière": 3.21}, "formulas'_errors_in_%_of_r²SCAN's_area": {"ZBL": 15.9, "Kr–C": 6.3, "Molière": 21.8}, "nuclear_stopping": {"Sc on Ir": {"energy_in_the_laboratory_eV": 370, "eV_Å²": {"r²SCAN": 300.0, "ZBL": 348.0}}, "Ir on Sc": {"energy_in_the_laboratory_eV": 1583, "eV_Å²": {"r²SCAN": 1280.0, "ZBL": 1490.0}}}}, {"energy_eV": 1000, "area_Å²": {"r²SCAN": 1.51, "LDA": 1.51, "PBE0": 1.51, "ωB97M-V": 1.51, "ZBL": 1.66, "Kr–C": 1.54, "Molière": 1.82}, "formulas'_errors_in_%_of_r²SCAN's_area": {"ZBL": 9.4, "Kr–C": 1.5, "Molière": 20.1}, "nuclear_stopping": {"Sc on Ir": {"energy_in_the_laboratory_eV": 1234, "eV_Å²": {"r²SCAN": 574.0, "ZBL": 628.0}}, "Ir on Sc": {"energy_in_the_laboratory_eV": 5276, "eV_Å²": {"r²SCAN": 2450.0, "ZBL": 2690.0}}}}, {"energy_eV": 3000, "area_Å²": {"r²SCAN": 0.809, "LDA": 0.806, "PBE0": 0.808, "ωB97M-V": 0.809, "ZBL": 0.868, "Kr–C": 0.812, "Molière": 0.956}, "formulas'_errors_in_%_of_r²SCAN's_area": {"ZBL": 7.4, "Kr–C": 0.5, "Molière": 18.2}, "nuclear_stopping": {"Sc on Ir": {"energy_in_the_laboratory_eV": 3702, "eV_Å²": {"r²SCAN": 920.0, "ZBL": 988.0}}, "Ir on Sc": {"energy_in_the_laboratory_eV": 15827, "eV_Å²": {"r²SCAN": 3930.0, "ZBL": 4220.0}}}}]}, "electronic_states": {"about": "In r²SCAN. The screening is the energy as a share of the bare nuclei's repulsion. The spin is the excess of electrons with one spin over those with the other, or 2S. Where S² is well over S(S + 1), the determinant mixes several spin states, and its spin needn't be the true ground state's. Other methods' spins are given where their lowest configuration's differs. A dipole is positive if the second atom's end is. The next configuration's energy is over the lowest's, and is given only where one that was run lies within 1 eV. It has to differ in its numbers of σ, π, δ or φ electrons, or of doubly filled orbitals.", "values": [{"distance_Å": 0.3, "screening": 0.118, "electrons": "35 σ, 42 π, 17 δ, 4 φ", "spin": 4, "S²": 6.01, "highest_filled_level_eV": -4.15, "dipole_D": -0.27, "spin_in_other_methods": {"ωB97M-V": 2, "Hartree–Fock": 2}, "next_configuration_eV": 0.44, "starts_tried": 27}, {"distance_Å": 0.35, "screening": 0.0919, "electrons": "36 σ, 40 π, 18 δ, 4 φ", "spin": 2, "S²": 2.01, "highest_filled_level_eV": -4.91, "dipole_D": 2.61, "next_configuration_eV": 0.63, "starts_tried": 23}, {"distance_Å": 0.4, "screening": 0.072, "electrons": "36 σ, 40 π, 18 δ, 4 φ", "spin": 2, "S²": 2.01, "highest_filled_level_eV": -4.69, "dipole_D": 1.37, "next_configuration_eV": 0.83, "starts_tried": 22}, {"distance_Å": 0.45, "screening": 0.0569, "electrons": "36 σ, 40 π, 18 δ, 4 φ", "spin": 2, "S²": 2.02, "highest_filled_level_eV": -2.55, "dipole_D": -1.49, "next_configuration_eV": 0.75, "starts_tried": 19}, {"distance_Å": 0.5, "screening": 0.0455, "electrons": "36 σ, 41 π, 17 δ, 4 φ", "spin": 2, "S²": 2.01, "highest_filled_level_eV": -2.3, "dipole_D": -1.77, "next_configuration_eV": 0.05, "starts_tried": 18}, {"distance_Å": 0.6, "screening": 0.0302, "electrons": "36 σ, 42 π, 16 δ, 4 φ", "spin": 2, "S²": 2.0, "highest_filled_level_eV": -2.83, "dipole_D": -1.1, "next_configuration_eV": 0.88, "starts_tried": 17}, {"distance_Å": 0.7, "screening": 0.0201, "electrons": "38 σ, 40 π, 16 δ, 4 φ", "spin": 0, "S²": 0.0, "highest_filled_level_eV": -3.19, "dipole_D": -3.12, "next_configuration_eV": 0.83, "starts_tried": 10}, {"distance_Å": 0.8, "screening": 0.0132, "electrons": "38 σ, 40 π, 16 δ, 4 φ", "spin": 0, "S²": 0.0, "highest_filled_level_eV": -3.77, "dipole_D": -2.39, "starts_tried": 9}, {"distance_Å": 0.9, "screening": 0.00866, "electrons": "38 σ, 40 π, 16 δ, 4 φ", "spin": 0, "S²": 0.0, "highest_filled_level_eV": -3.8, "dipole_D": -2.8, "starts_tried": 8}, {"distance_Å": 1.0, "screening": 0.00572, "electrons": "38 σ, 40 π, 16 δ, 4 φ", "spin": 0, "S²": 0.0, "highest_filled_level_eV": -3.67, "dipole_D": -3.6, "starts_tried": 8}, {"distance_Å": 1.1, "screening": 0.00373, "electrons": "38 σ, 40 π, 16 δ, 4 φ", "spin": 0, "S²": 0.0, "highest_filled_level_eV": -3.53, "dipole_D": -4.35, "starts_tried": 8}, {"distance_Å": 1.2, "screening": 0.00235, "electrons": "38 σ, 40 π, 16 δ, 4 φ", "spin": 0, "S²": 0.0, "highest_filled_level_eV": -3.46, "dipole_D": -4.81, "starts_tried": 8}, {"distance_Å": 1.3, "screening": 0.00138, "electrons": "38 σ, 40 π, 16 δ, 4 φ", "spin": 0, "S²": 0.0, "highest_filled_level_eV": -3.49, "dipole_D": -4.92, "starts_tried": 8}, {"distance_Å": 1.4, "screening": 0.000712, "electrons": "38 σ, 40 π, 16 δ, 4 φ", "spin": 0, "S²": 0.0, "highest_filled_level_eV": -3.6, "dipole_D": -4.84, "starts_tried": 8}, {"distance_Å": 1.5, "screening": 0.000256, "electrons": "38 σ, 40 π, 16 δ, 4 φ", "spin": 0, "S²": 0.0, "highest_filled_level_eV": -3.78, "dipole_D": -4.74, "starts_tried": 8}, {"distance_Å": 1.6, "screening": -4.98e-05, "electrons": "38 σ, 40 π, 16 δ, 4 φ", "spin": 0, "S²": 0.0, "highest_filled_level_eV": -4.0, "dipole_D": -4.71, "starts_tried": 12}, {"distance_Å": 1.8, "screening": -0.000376, "electrons": "38 σ, 40 π, 16 δ, 4 φ", "spin": 0, "S²": 0.0, "highest_filled_level_eV": -4.5, "dipole_D": -4.96, "starts_tried": 14}]}, "convergence_with_the_basis": [{"distance_Å": 0.45, "r²SCAN_eV": {"double_zeta": 2976.3, "triple_zeta": 2943.4, "quadruple_zeta": 2940.4}, "triple_over_quadruple_in_%": 0.1}, {"distance_Å": 0.9, "r²SCAN_eV": {"double_zeta": 230.8, "triple_zeta": 224.1, "quadruple_zeta": 222.8}, "triple_over_quadruple_in_%": 0.6}, {"distance_Å": 1.3, "r²SCAN_eV": {"double_zeta": 26.6, "triple_zeta": 24.77, "quadruple_zeta": 24.54}, "triple_over_quadruple_in_%": 1.0}, {"distance_Å": 1.5, "r²SCAN_eV": {"double_zeta": 4.696, "triple_zeta": 3.968, "quadruple_zeta": 3.888}, "triple_over_quadruple_in_%": 2.1}], "against_VASP": {"about": "How close VASP's PAW files can come. These are other runs than those above: r²SCAN without spin and with Fermi smearing of 0.3 eV, for the pair and its atoms, so that both codes treat spin and occupations alike. The values are free energies. VASP had its PBE-made files, a cubic box of 11 Å and the stated cutoff. Its error is against PySCF with all electrons, and includes those of its frozen cores, its overlapping spheres, its cutoff and its box, and that of PySCF's basis. The box's reached 3.5% in tests with Cs, at 3 eV. VASP's error is given as a percentage only where the all-electron repulsion is over 3 eV. A null is a run that didn't converge or finish, as VASP's may not where its spheres overlap far.", "values": [{"distance_Å": 1.0, "all_electrons_eV": 132.5, "VASP_eV": {"Sc and Ir at 400 eV": 28.17, "Sc_sv and Ir at 400 eV": 132.0, "Sc_sv_GW and Ir_sv_GW at 900 eV": 149.8}, "error_in_%": {"Sc and Ir at 400 eV": -78.7, "Sc_sv and Ir at 400 eV": -0.4, "Sc_sv_GW and Ir_sv_GW at 900 eV": 13.1}}, {"distance_Å": 1.1, "all_electrons_eV": 78.33, "VASP_eV": {"Sc and Ir at 400 eV": 16.55, "Sc_sv and Ir at 400 eV": 84.1, "Sc_sv_GW and Ir_sv_GW at 900 eV": 89.27}, "error_in_%": {"Sc and Ir at 400 eV": -78.9, "Sc_sv and Ir at 400 eV": 7.4, "Sc_sv_GW and Ir_sv_GW at 900 eV": 14.0}}, {"distance_Å": 1.2, "all_electrons_eV": 44.95, "VASP_eV": {"Sc and Ir at 400 eV": 8.959, "Sc_sv and Ir at 400 eV": 51.56, "Sc_sv_GW and Ir_sv_GW at 900 eV": 50.76}, "error_in_%": {"Sc and Ir at 400 eV": -80.1, "Sc_sv and Ir at 400 eV": 14.7, "Sc_sv_GW and Ir_sv_GW at 900 eV": 12.9}}, {"distance_Å": 1.3, "all_electrons_eV": 24.12, "VASP_eV": {"Sc and Ir at 400 eV": 3.927, "Sc_sv and Ir at 400 eV": 29.64, "Sc_sv_GW and Ir_sv_GW at 900 eV": 26.68}, "error_in_%": {"Sc and Ir at 400 eV": -83.7, "Sc_sv and Ir at 400 eV": 22.9, "Sc_sv_GW and Ir_sv_GW at 900 eV": 10.6}}, {"distance_Å": 1.4, "all_electrons_eV": 11.2, "VASP_eV": {"Sc and Ir at 400 eV": 0.384, "Sc_sv and Ir at 400 eV": 15.26, "Sc_sv_GW and Ir_sv_GW at 900 eV": 12.09}, "error_in_%": {"Sc and Ir at 400 eV": -96.6, "Sc_sv and Ir at 400 eV": 36.2, "Sc_sv_GW and Ir_sv_GW at 900 eV": 7.9}}, {"distance_Å": 1.5, "all_electrons_eV": 3.328, "VASP_eV": {"Sc and Ir at 400 eV": -2.324, "Sc_sv and Ir at 400 eV": 6.078, "Sc_sv_GW and Ir_sv_GW at 900 eV": 3.546}, "error_in_%": {"Sc and Ir at 400 eV": -169.8, "Sc_sv and Ir at 400 eV": 82.6, "Sc_sv_GW and Ir_sv_GW at 900 eV": 6.6}}, {"distance_Å": 1.6, "all_electrons_eV": -1.352, "VASP_eV": {"Sc and Ir at 400 eV": -4.35, "Sc_sv and Ir at 400 eV": 0.425, "Sc_sv_GW and Ir_sv_GW at 900 eV": -1.331}}, {"distance_Å": 1.8, "all_electrons_eV": -5.489, "VASP_eV": {"Sc and Ir at 400 eV": -6.444, "Sc_sv and Ir at 400 eV": -4.803, "Sc_sv_GW and Ir_sv_GW at 900 eV": -5.503}}, {"distance_Å": 2.0, "all_electrons_eV": -6.394, "VASP_eV": {"Sc and Ir at 400 eV": -6.799, "Sc_sv and Ir at 400 eV": -6.149, "Sc_sv_GW and Ir_sv_GW at 900 eV": -6.396}}, {"distance_Å": 2.2, "all_electrons_eV": -6.055, "VASP_eV": {"Sc and Ir at 400 eV": -6.257, "Sc_sv and Ir at 400 eV": -5.954, "Sc_sv_GW and Ir_sv_GW at 900 eV": -6.044}}]}, "notes_on_the_results": {"doubts": ["At 1.4, 1.5, 1.6, 1.8 Å MP2 is over 1.5 eV and over 10% from CCSD(T), so its second order isn't enough there."]}, "run_times": ["a free atom's levels in PySCF, in r²SCAN and then Hartree–Fock, to choose its frozen core, 2 runs (1 atoms): 10 to 15 s each on 16 vCPUs (AMD EPYC).", "all-electron runs of a free atom in PySCF: a search of its configurations in r²SCAN, and then LDA, PBE0, ωB97M-V, Hartree–Fock, MP2 and CCSD(T), 2 runs (1 atoms): 60 to 340 s each on 16 vCPUs (AMD EPYC).", "all-electron runs of the pair at each distance in PySCF: a search of its configurations in r²SCAN, and then LDA, PBE0, ωB97M-V, Hartree–Fock, MP2 and CCSD(T) (2 atoms): 6,664 s on 32 vCPUs (AMD EPYC).", "a search of the pair's configurations, in all-electron Hartree–Fock in PySCF (2 atoms): 3,282 s on 16 vCPUs (AMD EPYC).", "all-electron runs of a free atom in PySCF, from each high-spin filling of its s and d orbitals: r²SCAN, LDA, PBE0, ωB97M-V, Hartree–Fock, MP2 and CCSD(T), 2 runs (1 atoms): 57 to 779 s each on 16 vCPUs (AMD EPYC).", "all-electron r²SCAN single points without spin in PySCF, of the pair and its atoms (2 atoms): 456 s on 16 vCPUs (AMD EPYC)."]}